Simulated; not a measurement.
{"formula": "C8H6Br2Cu2N4", "space_group": "P2_1/c", "property": "effective masses", "method": {"name": "r²SCAN+rVV10 without spin–orbit coupling or phonons, as the bare bands' conductivity masses, averaged over each edge's carriers at 300 K", "program": "The DFT code and BoltzTraP2 26.3.1"}, "notes": ["The layers lie in the bc plane.", "A carrier's mass is the harmonic mean over directions.", "The distance to the next band is the least at one k-point, among the states within 0.1 eV of the edge.", "A density-of-states mass gives the effective density of states at 300 K, and can lie under the conductivity mass where a band isn't parabolic.", "Coordinates of k are in the reciprocal axes of the conventional cell.", "The remaining notes are on the crystal's structure and ground state.", "r²SCAN binds monovalent Cu in halides too weakly against divalent Cu and the metal, by 0.3 to 0.5 eV for each Cu atom in our tests against measurement. So it makes the real CuCl, CuBr and CuI unstable, and halides with less Cu too stable.", "r²SCAN+rVV10 puts Cu's and Ag's filled d levels too high, so such a compound's gap is typically 0.6 to 1.1 eV too narrow, and can close."], "caution": "Some of these results are doubtful; see the notes after them.", "values": {"electron_mass_mₑ": 4.6, "electron_masses_by_direction_mₑ": {"at 17° from c": 2.6, "at 17° from the normal to the bc plane": 5.9, "along b": 9.0}, "electron_mass_within_layers_mₑ": 4.2, "electron_density_of_states_mass_mₑ": 6.5, "effective_density_of_conduction_states_at_300_K_per_cm3": 4.2e+20, "conduction_bottom_at": "near k = (0.08, 0, 0.42)", "distance_to_the_next_conduction_band_eV": 0.0, "hole_mass_mₑ": 17, "hole_masses_by_direction_mₑ": {"at 7° from c": 12, "along b": 16, "at 7° from the normal to the bc plane": 34}, "hole_mass_within_layers_mₑ": 14, "hole_density_of_states_mass_mₑ": 11, "effective_density_of_valence_states_at_300_K_per_cm3": 9.4e+20, "valence_top_at": "zone-boundary point k = (0.5, 0, 0)", "distance_to_the_next_valence_band_eV": 0.0}, "structure": {"cell": {"a": 6.369, "b": 13.754, "c": 6.691, "beta": 113.04}, "sites": [["Cu", "4e", 0.0106, 0.2357, 0.2295], ["C", "4e", 0.1948, 0.5526, 0.2394], ["C", "4e", 0.3154, 0.6118, 0.922], ["C", "4e", 0.3384, 0.0069, 0.6847], ["C", "4e", 0.4145, 0.5255, 0.0272], ["N", "4e", 0.1183, 0.6383, 0.1438], ["N", "4e", 0.1693, 0.6647, 0.9741], ["H", "4e", 0.1377, 0.5327, 0.3668], ["H", "4e", 0.3523, 0.6419, 0.7896], ["H", "4e", 0.3893, 0.0754, 0.7696], ["Br", "4e", 0.2561, 0.172, 0.0566]], "relaxed_in": "r²SCAN+rVV10", "starting_structure": "a measured one from the Crystallography Open Database"}, "ground_state": {"method": "r²SCAN+rVV10", "program": "dft", "energy_above_hull_meV_per_atom": 294, "magnetic_order": "none"}, "notes_on_the_results": {"notes": ["The gap of these bands, 0.82 eV, is well under HSE06's with spin–orbit coupling, 1.67, so their edges may be other states than the real ones, or have other shapes."], "on_the_method": {"known_error": "We have no test on bands as narrow as its electrons' and holes', whose masses depend strongly on the functional, and whose real carriers often hop as small polarons."}}, "run_times": {"this_property": ["r²SCAN+rVV10 single point with band energies, 6 runs (44 atoms, 48 k-points): from 15 s (bands at 2 k-points) to 58 s (bands at 209 k-points) on 16 vCPUs (AMD EPYC), summing to 4.2 min.", "BoltzTraP2, band interpolation and Boltzmann transport (44 atoms, 12 bands, 450 irreducible k-points): 7 s on 4 vCPUs (AMD EPYC).", "Together these used 68 vCPU-minutes."]}}